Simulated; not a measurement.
{"formula": "CaFeTi2N4", "space_group": "Cmcm", "property": "altermagnetism and spin splitting", "method": {"name": "r²SCAN", "program": "dft", "known_error": "Its classing of a given order agreed with a second analysis for all 137 antiferromagnets in our tests, so it is as sure as the calculated order and structure."}, "notes": ["The remaining notes are on the crystal's structure and ground state.", "r²SCAN can give a metal moments that are too large, or that the real one lacks, and can choose the wrong order."], "caution": "The crystal's structure or ground state is in some doubt; see the notes after the results.", "structure": {"cell": {"a": 3.064, "b": 10.546, "c": 10.797}, "sites": [["Ca", "4c", 0, 0.1084, 0.25], ["Fe", "4c", 0, 0.8407, 0.25], ["Ti", "8f", 0, 0.3686, 0.0386], ["N", "4a", 0, 0, 0], ["N", "4c", 0, 0.4372, 0.25], ["N", "8f", 0, 0.2634, 0.6078]], "relaxed_in": "r²SCAN", "starting_structure": "a calculated one from the Alexandria database"}, "values": {"is_altermagnet": false, "largest_spin_moment_within_a_sphere_μB": 2.66}, "ground_state": {"method": "r²SCAN", "program": "dft", "energy_above_hull_meV_per_atom": 56, "magnetic_order": "antiferromagnetic"}, "notes_on_the_results": {"notes": ["In the calculated order, spins are opposed in all of the Fe–Fe pairs at 3.06 Å. The real crystal's pattern can be another.", "It isn't an altermagnet, since a translation takes one spin's atoms to the other's, which makes the two spins' bands the same at every k-point. None of the orders that were searched is one.", "The remaining notes are on the crystal's structure and ground state.", "In its magnetic order, a distortion shifts atoms by up to 0.02 Å, which is averaged out in the structure that is given.", "Without a U, r²SCAN may turn an insulating nitride with moments into a metal: in our tests HSE06 opened a gap of over 0.3 eV in 12 of 40 such metals."]}}